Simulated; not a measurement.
{"formula": "La2CoGeO6", "space_group": "R-3", "property": "electric field gradients and quadrupole couplings", "method": {"name": "r²SCAN+U (U = 2.3 eV on Co)", "program": "dft", "known_error": "In our tests on 74 crystals, none a known magnet or with a U, 83 quadrupole couplings lay typically 10% from the measured ones, but small ones can be far off, and in four salts with nearly degenerate d orbitals Fe's Mössbauer splittings were mostly 1.6 to 3 times too large."}, "notes": ["The gradients are for atoms at rest. Vzz is the tensor's principal value of largest size. A coupling is the size of eQVzz/h, for the isotope's tabulated quadrupole moment Q (Stone, IAEA, INDC(NDS)-0833, 2021).", "The gradients are those of the magnetic state, whose order, uneven filling of the orbitals or slight distortion can give a site a gradient or an asymmetry that the structure's symmetry forbids. Where it makes a site's atoms differ, the largest is given. An NQR line leaves out the hyperfine field of that order, which would split it.", "The remaining notes are on the crystal's structure and ground state.", "In our tests on oxides, the gap in r²SCAN with a U missed measured ones by 0.5 eV on average, and was about as often too wide as too narrow.", "r²SCAN+U can choose the wrong magnetic order, or give one to a crystal that really has none."], "caution": "The crystal's structure or ground state is in some doubt; see the notes after the results.", "structure": {"cell": {"a": 5.563, "c": 13.357}, "sites": [["La", "6c", 0, 0, 0.2515], ["Co", "3a", 0, 0, 0], ["Ge", "3b", 0, 0, 0.5], ["O", "18f", 0.0189, 0.4431, 0.2474]], "relaxed_in": "r²SCAN+U (U = 2.3 eV on Co)", "starting_structure": "a calculated one from the Alexandria database"}, "values": {"sites": {"La": {"Vzz_1e21_V_per_m2": 9.82, "asymmetry": 0.0, "isotope": "139La", "quadrupole_coupling_size_MHz": 48.9, "highest_NQR_line_MHz": 10.5}, "Co": {"Vzz_1e21_V_per_m2": 10.2, "asymmetry": 0.02, "Vzz_axis": "along c", "isotope": "59Co", "quadrupole_coupling_size_MHz": 103, "highest_NQR_line_MHz": 22.1}, "Ge": {"Vzz_1e21_V_per_m2": 0.36, "asymmetry": 0.02, "isotope": "73Ge", "quadrupole_coupling_size_MHz": 1.71, "highest_NQR_line_MHz": 0.286}, "O": {"Vzz_1e21_V_per_m2": 6.28, "asymmetry": 0.28, "isotope": "17O", "quadrupole_coupling_size_MHz": 3.89, "highest_NQR_line_MHz": 1.15}}}, "ground_state": {"method": "r²SCAN+U", "program": "dft", "energy_above_hull_meV_per_atom": 0, "magnetic_order": "antiferromagnetic"}, "notes_on_the_results": {"notes": ["By Löwdin's projections, Co's d orbitals hold 7.24 electrons, and dxy + dx²−y² − (dxz + dyz)/2 − dz² is +0.35, with z along the axis of Vzz. These counts move charge from anions to cations, so they compare only between sites with like neighbours, and to about 0.03 electron. A positive imbalance makes Vzz more positive, but uneven p orbitals, which aren't counted, often outweigh it.", "The remaining notes are on the crystal's structure and ground state.", "The electrons with a U may settle in several states, and this is the lowest that a search found in this cell."]}, "run_times": {"this_property": ["r²SCAN+U single point with electric field gradients (20 atoms, 200 k-points, spin-polarised): 65 s on 16 vCPUs (AMD EPYC).", "r²SCAN+U single point (20 atoms, 200 k-points, spin-polarised): 2.9 min on 16 vCPUs (Intel Xeon).", "Together these used 63 vCPU-minutes."]}}